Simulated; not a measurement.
{"formula": "NH4RbBr2", "space_group": "I4_1/amd", "property": "refractive index and optical absorption", "method": {"name": "r²SCAN by independent particles, moved to HSE06's gap, without excitons, local fields, phonons or spin–orbit coupling", "program": "dft", "known_error": "In our tests on 54 crystals with direct gaps over 1.2 eV, it missed the refractive index measured below the gap by 3% on average, while Abbe numbers were about a quarter too high, and absorption near the edge was often only half the measured."}, "notes": ["The onsets rest on HSE06's gap, which is too narrow in such halides, and leave out excitons, which lower a real edge and so take back part of that error. In our tests on five, that gap lay from 1.5 eV under the measured edge of absorption to 0.3 above it.", "The remaining notes are on the crystal's structure and ground state.", "The gap in r²SCAN is typically 20 to 30% too narrow, by our tests."], "caution": "Some of these results are doubtful; see the notes after them.", "values": {"refractive_index_at_long_wavelengths": 1.6, "electronic_permittivity": 2.55, "refractive_index_at_589_nm": 1.62, "refractive_index_at_589_nm_by_polarisation": {"across c": 1.63, "along c": 1.61}, "birefringence_at_long_wavelengths": 0.013, "birefringence_at_589_nm": 0.014, "abbe_number": 36, "onset_of_direct_absorption_at_1_per_μm_eV": 5.28, "onset_above_band_gap_eV": 0.01, "onset_of_direct_absorption_at_10_per_μm_eV": 5.98, "direct_absorption_at_589_nm_per_μm": 0, "efficiency_of_an_ideal_solar_cell_0.5_μm_thick_by_direct_absorption_percent": 0.0}, "structure": {"origin_choice": 2, "cell": {"a": 6.838, "c": 13.892}, "sites": [["Rb", "4a", 0, 0.75, 0.125], ["N", "4b", 0, 0.25, 0.375], ["H", "16h", 0, 0.1267, 0.4168], ["Br", "8e", 0, 0.25, 0.1309]], "relaxed_in": "r²SCAN", "starting_structure": "a calculated one from the Alexandria database"}, "ground_state": {"method": "r²SCAN", "program": "dft", "energy_above_hull_meV_per_atom": 24, "magnetic_order": "none"}, "notes_on_the_results": {"notes": ["Every transition is moved up by 0.62 eV, which makes the least direct gap 5.27 eV, as in HSE06. That is also its band gap.", "The transition across r²SCAN's least direct gap, at Γ, is allowed: its Kane energy 2|p|²/m is 6.53 eV, as a mean over polarisations (6.5 across c and 6.6 along c). That is summed over the 3 transitions within about 0.03 eV of the lowest.", "Up to 12 eV, the mean ε₂, smoothed by 0.1 eV, has peaks of 4.1 at 8.0 eV and 3.3 at 10.5 eV.", "Spin–orbit coupling, which is left out, narrows the least direct gap by 0.17 eV, and may move the onsets by as much."]}, "run_times": {"this_property": ["HSE06 single point with band energies (16 atoms, 16 k-points, bands at 2 k-points): 13 s on 16 vCPUs (Intel Xeon).", "r²SCAN single point with independent-particle optics (16 atoms, 75 k-points, 95 bands, k·p interpolation between the k-points): 36 s on 4 vCPUs (Intel Xeon).", "r²SCAN single point with independent-particle optics (16 atoms, 75 k-points, 1 k-point for the optics, 37 empty bands): 15 s on 4 vCPUs (Intel Xeon).", "Together these used 6.9 vCPU-minutes."]}}